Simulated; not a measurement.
{"formula": "YRuH5", "space_group": "Immm", "property": "effective masses", "method": {"name": "r²SCAN without spin–orbit coupling or phonons, as the bare bands' conductivity masses, averaged over each edge's carriers at 300 K", "program": "The DFT code and BoltzTraP2 26.3.1", "known_error": "We have no test on the edges of a gap that may lie between d levels, whose masses depend strongly on the functional."}, "notes": ["A carrier's mass is the harmonic mean over directions.", "The distance to the next band is the least at one k-point, among the states within 0.1 eV of the edge.", "Coordinates of k are in the reciprocal axes of the conventional cell."], "caution": "Some of these results are doubtful; see the notes after them.", "structure": {"cell": {"a": 3.552, "b": 4.881, "c": 6.956}, "sites": [["Y", "2a", 0, 0, 0], ["Ru", "2c", 0.5, 0.5, 0], ["H", "2d", 0.5, 0, 0.5], ["H", "8l", 0, 0.2559, 0.3383]], "relaxed_in": "r²SCAN", "starting_structure": "a calculated one from the Alexandria database"}, "values": {"electron_mass_mₑ": 0.46, "electron_masses_by_direction_mₑ": {"along a": 0.16, "along b": 4.8, "along c": 12}, "electron_density_of_states_mass_mₑ": 3.4, "effective_density_of_conduction_states_at_300_K_per_cm3": 1.5e+20, "conduction_bottom_at": "zone-boundary point k = (0.5, 0.5, 0)", "distance_to_the_next_conduction_band_eV": 1.79, "hole_mass_mₑ": 1.5, "hole_masses_by_direction_mₑ": {"along b": 0.99, "along c": 1.6, "along a": 2.5}, "hole_density_of_states_mass_mₑ": 1.8, "effective_density_of_valence_states_at_300_K_per_cm3": 6.3e+19, "valence_top_at": "Γ", "distance_to_the_next_valence_band_eV": 0.36}, "ground_state": {"method": "r²SCAN", "program": "dft", "energy_above_hull_meV_per_atom": 41, "magnetic_order": "none"}, "notes_on_the_results": {"notes": ["The gap of these bands, 0.40 eV, is well under HSE06's with spin–orbit coupling, 1.19, but HSE06 can overstate the gaps of such compounds, so either may be the nearer.", "The remaining notes are on the crystal's structure and ground state.", "In r²SCAN, a gap as narrow as this crystal's is often half the real one, or less."]}, "run_times": {"this_property": ["r²SCAN single point with band energies, 5 runs (7 atoms, 500 k-points): from 8 s (bands at 152 k-points) to 10 s (bands at 320 k-points) on 4 vCPUs (Intel Xeon), summing to 45 s.", "BoltzTraP2, band interpolation and Boltzmann transport (7 atoms, 3 bands, 672 irreducible k-points): 12 s on 4 vCPUs (Intel Xeon).", "Together these used 3.8 vCPU-minutes."]}}